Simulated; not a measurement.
{"reaction": "SiCl3(NCO) → SiCl3 + NCO", "what": "Loss of NCO from trichloro(isocyanato)silane as a radical, in the gas", "ligands": {"NCO": "isocyanato"}, "about": "Each species is calculated as one uncharged molecule in vacuum, in its lowest form found, whatever its form in a real solid, liquid or vapour. Molecules are chosen to fill series, and some have never been made.", "series": ["Loss of NCO from MCl3(NCO) as a radical, in the gas", "Loss of X from SiCl3X as a radical, in the gas", "Loss of NCO from Si(NCO)Z3 as a radical, in the gas"], "method": {"program": "The DFT code, in Gaussian basis sets, with all electrons and scalar relativity (X2C).", "structures": "Shapes, conformers and spins were searched with the learned potential OrbMol-v2. The lowest few of each spin were then relaxed in PBE0-D3(BJ), which also gave the harmonic vibrations. That used x2c-TZVPPall on C and H, and the energies' basis on other atoms.", "energies": "Single points on those structures, each with a search for lower electronic states, in x2c-TZVPPall (quadruple zeta from K on) with added diffuse functions, and with no counterpoise correction. Open shells are unrestricted, and so is a singlet where that lowers it. Each species has the spin that is lowest in ωB97M-V, which is the main method. ωB97M(2) is a double hybrid.", "CCSD(T)": "On restricted Hartree–Fock orbitals, in x2c-TZVPPall, plus MP2's change on going to x2c-QZVPPall with added diffuse functions. Hf to Hg instead have cc-pwCVTZ-PP and cc-pwCVQZ-PP, with core potentials. The valence is correlated, with any shells just under it, and the rest is frozen. It isn't extrapolated to a complete basis.", "thermal_terms": "An ideal gas at 1 bar, of rigid rotors with PBE0-D3(BJ)'s unscaled harmonic vibrations. The entropy of modes under about 100 cm⁻¹ is damped by Grimme's formula. Only one conformer counts, so entropies and free energies of floppy molecules are rough. All the methods share these terms, and the spin–orbit shift.", "charges_and_bond_orders": "Intrinsic charges and spin populations come from the DFT code's own form of intrinsic atomic orbitals, and bond orders are Wiberg–Mayer indices in similar orbitals.", "spin_orbit_coupling": "Only degenerate radicals' first-order lowering is counted, from their PBE0 orbitals, or for a free atom from the DFT code's built-in PBE atom."}, "check_against_measurements": "This reaction counts as unchecked, as the check had too few cases like it. On 36 measured main-group bond enthalpies (nearly all to H, halogens or alkyls, and none of them to Ga or In), ωB97M-V is off by a mean of 10 kJ/mol (3.1%), and passes the marks that were set beforehand.", "check_of_the_search": "Of 139 random reactions that were searched again, with 2.5 times the effort and other random starts, 0 of 263 species and 2 of 32 saddles came out over 4 kJ/mol lower. The largest fall in a barrier was 41 kJ/mol (13%). The reaction enthalpies moved by a mean of 0.1 kJ/mol (0.04%). That leaves out 1 whose repeat hadn't ended.", "products_less_reactants": {"enthalpy_at_298_K_kJ_per_mol": {"ωB97M-V": 496.1, "PBE0-D3(BJ)": 479.7, "r²SCAN-D4": 469.4, "ωB97M(2)": 500.9, "CCSD(T)": 493.8}, "agreement": "The 5 values agree on its sign. They span 31 kJ/mol, or 6% of ωB97M-V's.", "its_parts_kJ_per_mol": {"ωB97M-V electronic energy": 507.0, "spin–orbit shift": -0.5, "PBE0-D3(BJ) zero-point energy": -12.2, "heating to 298 K": 1.8}, "PBE0-D3(BJ)_entropy_at_298_K_J_per_mol_K": 159, "ωB97M-V_Gibbs_energy_at_1_bar_kJ_per_mol": {"298 K": 449, "500 K": 415, "700 K": 381}, "D3(BJ)_dispersion's_part_of_PBE0's_value_kJ_per_mol": 8.4}, "the_broken_bond_in_PBE0-D3(BJ)": {"ligand": "NCO", "distances_Å": {"Si–N": 1.68}, "bond_order": 0.78, "relaxed_force_constant_N_per_m": 408, "ligand's_intrinsic_charge_e": -0.41, "ligand's_Bader_charge_e": -0.81, "electronic_energy_to_part_the_unrelaxed_fragments_kJ_per_mol": 493, "their_relaxation_afterwards_kJ_per_mol": {"the rest": -1, "the ligand": -3}}, "ceilings_on_the_rate": {"method": "A rough ceiling, as no path was searched: the equilibrium constant, times the rate at which the two products would rejoin if every collision of hard spheres 5 Å across did so, and at most kT/h. A barrier to rejoining, a change of spin or the need to line up makes the real rate lower, perhaps by powers of ten. It's the forward rate alone, in the high-pressure limit, so a small molecule at a reactor's pressure can be far slower, and a surface far faster. The rates aren't checked against measurements, and an error of 10 kJ/mol changes one 8-fold at 300 °C. The methods share their entropies, whose error can be tenfold too, and isn't in the spread.", "200 °C": {"log10_of_the_rate_per_s": {"ωB97M-V": -36.4, "PBE0-D3(BJ)": -34.6, "r²SCAN-D4": -33.5, "ωB97M(2)": -37.0, "CCSD(T)": -36.2}, "spread_across_methods_in_powers_of_ten": 3.5, "in_ωB97M-V": {"set_by": "the products' parting", "ΔH_kJ_per_mol": 495, "log10_of_the_prefactor_of_exp(−ΔH/RT)_per_s": 18.2}}, "300 °C": {"log10_of_the_rate_per_s": {"ωB97M-V": -26.9, "PBE0-D3(BJ)": -25.4, "r²SCAN-D4": -24.4, "ωB97M(2)": -27.3, "CCSD(T)": -26.7}, "spread_across_methods_in_powers_of_ten": 2.9, "in_ωB97M-V": {"set_by": "the products' parting", "ΔH_kJ_per_mol": 494, "log10_of_the_prefactor_of_exp(−ΔH/RT)_per_s": 18.2}}, "400 °C": {"log10_of_the_rate_per_s": {"ωB97M-V": -20.1, "PBE0-D3(BJ)": -18.9, "r²SCAN-D4": -18.1, "ωB97M(2)": -20.5, "CCSD(T)": -20.0}, "spread_across_methods_in_powers_of_ten": 2.4, "in_ωB97M-V": {"set_by": "the products' parting", "ΔH_kJ_per_mol": 494, "log10_of_the_prefactor_of_exp(−ΔH/RT)_per_s": 18.2}}}, "species": [{"species": "SiCl3(NCO)", "name": "trichloro(isocyanato)silane", "formula": "CCl3NOSi", "spin": "singlet", "starts_relaxed": {"by the learned potential": 24, "by DFT, until clearly higher": 4}, "in_PBE0-D3(BJ)": {"bonds_to_the_centre": [{"ligand": "Cl", "count": 3, "distances_Å": {"Si–Cl": 2.024}, "bond_order": 0.91, "relaxed_force_constant_N_per_m": 299, "ligand's_intrinsic_charge_e": -0.29}, {"ligand": "NCO", "count": 1, "distances_Å": {"Si–N": 1.68}, "bond_order": 0.78, "relaxed_force_constant_N_per_m": 408, "ligand's_intrinsic_charge_e": -0.41}], "angles_degrees": {"Cl–Si–Cl": [109, 110], "Cl–Si–N": [108, 110]}, "centre's_charge_e": {"intrinsic": 1.27, "Bader": 3.05}, "dipole_moment_D": 0.47, "highest_filled_level_eV": -9.37, "orbital_gap_eV": 8.73, "zero_point_energy_kJ_per_mol": 52.1, "entropy_at_298_K_J_per_mol_K": 392, "strongest_harmonic_infrared_bands_[cm⁻¹,km/mol]": [[622, 332], [634, 126], [707, 212], [1531, 86], [2417, 1768]], "atoms_Å": "Si 0.000 0.000 0.000; Cl 0.825 1.257 1.355; Cl -0.563 -1.708 0.917; Cl -1.616 0.885 -0.837; O 2.635 0.050 -2.945; C 1.887 -0.135 -2.080; N 1.125 -0.381 -1.188"}}, {"species": "SiCl3", "name": "silicon trichloride", "formula": "Cl3Si", "spin": "doublet", "⟨S²⟩_in_ωB97M-V": 0.752, "starts_relaxed": {"by the learned potential": 16, "by DFT, until clearly higher": 3}, "in_PBE0-D3(BJ)": {"bonds_to_the_centre": [{"ligand": "Cl", "count": 3, "distances_Å": {"Si–Cl": 2.043}, "bond_order": 0.97, "relaxed_force_constant_N_per_m": 277, "ligand's_intrinsic_charge_e": -0.28}], "angles_degrees": {"Cl–Si–Cl": [109]}, "centre's_charge_e": {"intrinsic": 0.83, "Bader": 2.2}, "centre's_intrinsic_spin_population": 0.73, "dipole_moment_D": 0.56, "highest_filled_level_eV": -7.11, "orbital_gap_eV": 3.62, "zero_point_energy_kJ_per_mol": 13.2, "entropy_at_298_K_J_per_mol_K": 320, "strongest_harmonic_infrared_bands_[cm⁻¹,km/mol]": [[162, 2], [237, 5], [470, 19], [586, 336]], "atoms_Å": "Si 0.000 0.000 0.000; Cl 1.492 -1.090 -0.872; Cl 0.584 1.951 0.158; Cl -0.384 -0.747 1.862"}}, {"species": "NCO", "name": "the neutral radical of the isocyanato ligand", "formula": "CNO", "smiles": "[N]=C=O", "spin": "doublet", "⟨S²⟩_in_ωB97M-V": 0.764}], "run_times": ["search over shapes, conformers and spins, with the learned potential OrbMol-v2, 3 runs (3 to 7 atoms): 10 to 31 s each on 4 vCPUs (AMD EPYC).", "PBE0-D3(BJ) relaxations and vibrations, in the DFT code, 3 runs (3 to 7 atoms): 67 to 323 s each on 4 vCPUs (AMD EPYC, Intel Xeon).", "single points in four functionals, with PBE0's charges and bond orders, in the DFT code, 3 runs (3 to 7 atoms): 15 to 84 s each on 4 vCPUs (AMD EPYC).", "CCSD(T) in a triple-zeta basis, and MP2 in a quadruple-zeta one, in the DFT code (7 atoms): 38 s on 16 vCPUs (AMD EPYC).", "CCSD(T) in a triple-zeta basis, and MP2 in a quadruple-zeta one, in the DFT code (4 atoms): 19 s on 8 vCPUs (AMD EPYC).", "CCSD(T) in a triple-zeta basis, and MP2 in a quadruple-zeta one, in the DFT code (3 atoms): 20 s on 4 vCPUs (AMD EPYC).", "PBE0-D3(BJ) single points of the two unrelaxed fragments, in the DFT code (4 atoms): 9 s on 4 vCPUs (AMD EPYC)."]}